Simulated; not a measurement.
{"formula": "TaVIr2", "space_group": "P4/mmm", "property": "altermagnetism and spin splitting", "method": {"name": "r²SCAN", "program": "dft", "known_error": "Its classing of a given order agreed with a second analysis for all 137 antiferromagnets in our tests, so it is as sure as the calculated order and structure."}, "notes": ["The values leave out spin–orbit coupling.", "The remaining notes are on the crystal's structure and ground state.", "r²SCAN can give a metal moments that are too large, or that the real one lacks, and can choose the wrong order."], "caution": "The crystal's structure or ground state is in some doubt; see the notes after the results.", "values": {"is_altermagnet": false, "largest_spin_moment_within_a_sphere_μB": 1.39}, "structure": {"cell": {"a": 3.996, "c": 3.738}, "sites": [["Ta", "1a", 0, 0, 0], ["V", "1c", 0.5, 0.5, 0], ["Ir", "2e", 0, 0.5, 0.5]], "relaxed_in": "r²SCAN", "starting_structure": "a calculated one from the Alexandria database"}, "ground_state": {"method": "r²SCAN", "program": "dft", "energy_above_hull_meV_per_atom": 17, "magnetic_order": "antiferromagnetic"}, "notes_on_the_results": {"notes": ["In the calculated order, spins are opposed in all of the V–V pairs at 3.74 Å and in half at 4.00 Å. The real crystal's pattern can be another.", "It isn't an altermagnet, since a translation takes one spin's atoms to the other's, which makes the two spins' bands the same at every k-point. None of the orders that were searched is one.", "The remaining notes are on the crystal's structure and ground state.", "In its magnetic order, a distortion strains the crystal by up to 0.4%, which is averaged out in the structure that is given."]}}